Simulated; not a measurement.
{"formula": "HoFeO3", "space_group": "Pnma", "property": "band gap and magnetic moments under pressure", "method": {"name": "r²SCAN+U (U = 2.5 eV on Fe), from cells of slightly less and more volume with the shape and atoms relaxed, at 0 K", "program": "our DFT code", "known_error": "In our tests of r²SCAN on nine mostly stiff crystals without moments, the gap's dE/d ln V was on average 1.0 eV from the measured one and its dE/dP 7 meV per GPa, though a soft crystal's error per GPa can be many times that, and those tests say nothing of a magnet's slopes; none of those tests used our PAW files with 4f in the core."}, "notes": ["The remaining notes are on the crystal's structure and ground state.", "Ho is calculated as trivalent, with its 4f electrons held in the core, so their moment and levels are left out. Its PAW file is pslibrary's, regenerated with an added f projector that was set by agreement with VASP.", "In our tests on oxides, the gap in r²SCAN with a U missed measured ones by 0.5 eV on average, and was about as often too wide as too narrow.", "r²SCAN+U can choose the wrong magnetic order, or give one to a crystal that really has none."], "caution": "Some of these results are doubtful; see the notes after them.", "structure": {"cell": {"a": 5.587, "b": 7.601, "c": 5.25}, "sites": [["Ho", "4c", 0.0707, 0.25, 0.4795], ["Fe", "4a", 0, 0, 0], ["O", "4c", 0.4574, 0.25, 0.6166], ["O", "8d", 0.1948, 0.5597, 0.6917]], "relaxed_in": "r²SCAN+U (U = 2.5 eV on Fe)", "starting_structure": "a measured one from the Crystallography Open Database"}, "values": {"gap_slope_with_pressure_meV_per_GPa": null, "gap_slope_with_log_volume_eV": null, "least_direct_gap_slope_with_log_volume_eV": null, "log_moment_slope_with_log_volume": 0.12, "hydrostatic_bulk_modulus_GPa": 198}, "ground_state": {"method": "r²SCAN+U", "program": "our DFT code", "energy_above_hull_meV_per_atom": 0, "band_gap_eV": 2.69, "magnetic_order_without_4f_moments": "antiferromagnetic"}, "notes_on_the_results": {"notes": ["With 2% less and more volume (steps of 0.02 in ln V), and the shape and atoms relaxed, in the same magnetic order, the pressure changes by +4.12 and −3.78 GPa, which is a bulk modulus of 198 GPa. Each 1% of volume changes a by 0.24%, b by 0.41% and c by 0.35%.", "The r²SCAN+U gap changes by −17 meV when squeezed and by +8 meV when stretched. Those make no single slope. The squeezed side alone gives a dE/d ln V of 0.86 eV and the stretched side 0.40, and neither counts as a result.", "The least direct gap changes by −17 meV when squeezed and by +8 meV when stretched. Those make no single slope. The squeezed side alone gives a dE/d ln V of 0.86 eV and the stretched side 0.40, and neither counts as a result.", "The integral of the spin density's size, which is 0.89 μB per atom, changes by −0.25% when squeezed and by +0.24% when stretched, so d ln m/d ln V is 0.12."]}, "run_times": {"this_property": ["Our DFT code, r²SCAN+U relaxation in a fixed cell, 8 runs (20 atoms, 180 k-points, spin-polarised): from 30 s (2 steps) to 53 s (3 steps) on 16 vCPUs (AMD EPYC), summing to 5.6 min.", "Our DFT code, r²SCAN+U single point with band energies, 3 runs (20 atoms, 180 k-points, spin-polarised): from 27 s to 32 s (both of those: bands at 76 k-points) on 16 vCPUs (AMD EPYC), summing to 86 s.", "Together these used 1.9 vCPU-hours."]}}